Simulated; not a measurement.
{"formula": "HfZrCr4", "space_group": "F222", "property": "orbital make-up of the electronic states", "method": {"name": "r²SCAN, with Löwdin's projections of the states", "program": "our DFT code", "known_error": "In our tests on 61 crystals, our DFT code and VASP agreed within 0.05 eV on a centre and 1 point on a share nine times in ten, but another choice of orbitals often changes a share by 10 to 60% of itself, and typically moves a centre by 0.1 eV, or by 0.3 for an early metal's d and 0.7 for a metal's p."}, "notes": ["Our DFT code projects the states on free atoms' orbitals, made orthogonal by Löwdin's method, and our own script averages over energy, so counts and shares are approximate.", "A shell's centre is the mean energy of the middle 80% of its filled states, over all its element's atoms, and its marks are the means around their 10% and 90% points. Its count includes its share of the bonds, so a formally empty shell has one too.", "Energies are from the Fermi level, and states are counted down to −17 eV. A shell may have gaps between its marks, so its centre is a mean and needn't be a level. Weight in a distant band can pull a mark far out, and the centre too.", "Densities of states are of both spins, and are converged to about 5%, except beside narrow peaks and in dips. Those at the Fermi level are averaged over about 0.1 eV, so beside a steep edge they take in its tail.", "The rest of the states lies in shells that aren't named, such as most elements' outer s, or in no orbital, as between the atoms. Most metals' empty p shells aren't projected on, so their neighbours' counts and shares take in part of that weight.", "These states are calculated without spin–orbit coupling, which would split Hf 5d.", "The remaining notes are on the crystal's structure and ground state.", "r²SCAN puts the magnetic metals Cr, Fe and Co too low in energy beside many of their compounds, so one that has been made can seem unstable, most of all where that element is among its competing phases.", "r²SCAN can give a metal moments that are too large, or that the real one lacks, and can choose the wrong order."], "structure": {"cell": {"a": 7.17, "b": 7.187, "c": 7.531}, "sites": [["Hf", "4a", 0, 0, 0], ["Zr", "4c", 0.25, 0.25, 0.25], ["Cr", "16k", 0.1218, 0.1286, 0.625]], "relaxed_in": "r²SCAN", "starting_structure": "a calculated one from the Open Quantum Materials Database"}, "values": {"filled_shells": {"Hf 5d": {"electrons_per_atom": 3.0, "centre_eV": -1.57, "lower_mark_eV": -3.5, "upper_mark_eV": -0.2}, "Zr 4d": {"electrons_per_atom": 3.1, "centre_eV": -1.56, "lower_mark_eV": -3.6, "upper_mark_eV": -0.3}, "Cr 3d": {"electrons_per_atom": 5.1, "centre_eV": -1.78, "lower_mark_eV": -3.2, "upper_mark_eV": -0.5}}, "states_at_the_fermi_level_per_eV_per_atom": 0.47, "mean_states_per_eV_per_atom_in_ranges_from_the_fermi_level": {"−1.5 to 0 eV": 1.33, "−0.3 to 0 eV": 1.18, "0 to 0.3 eV": 0.42, "0 to 1.5 eV": 0.92}, "shares_at_the_fermi_level_percent": {"Cr 3d": 53, "Hf 5d": 17, "Zr 4d": 16, "the rest": 14}, "states_at_the_fermi_level_per_eV_per_atom_of_its_element": {"Hf 5d": 0.48, "Zr 4d": 0.45, "Cr 3d": 0.38}}, "ground_state": {"method": "r²SCAN", "program": "our DFT code", "energy_above_hull_meV_per_atom": 112, "magnetic_order": "antiferromagnetic"}, "notes_on_the_results": {"notes": ["Within 1.5 eV of the Fermi level the density of states, per eV and atom and averaged over about 0.1 eV, is highest (1.74) at the lower end of that range. Within 1.5 eV of the Fermi level it is lowest (0.38) at +0.10 eV.", "The remaining notes are on the crystal's structure and ground state.", "The crystal's structure is within 0.1 Å of space group I-4m2.", "The crystal's relaxation began in space group F-43m with 6 atoms in the primitive cell, and didn't keep that symmetry."]}, "run_times": {"this_property": ["Our DFT code, r²SCAN single point with density of states (12 atoms, 245 k-points, 1,521-point k-mesh for the density of states, spin-polarised): 66 s on 16 vCPUs (AMD EPYC)."]}}